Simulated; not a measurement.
{"formula": "Sr2GaTiS5", "space_group": "Cmc2_1", "property": "orbital make-up of the electronic states", "method": {"name": "r²SCAN, with Löwdin's projections of the states", "program": "our DFT code", "known_error": "In our tests on 61 crystals, our DFT code and VASP agreed within 0.05 eV on a centre and 1 point on a share nine times in ten, but another choice of orbitals often changes a share by 10 to 60% of itself, and typically moves a centre by 0.1 eV, or by 0.3 for an early metal's d and 0.7 for a metal's p."}, "notes": ["Our DFT code projects the states on free atoms' orbitals, made orthogonal by Löwdin's method, and our own script averages over energy, so counts and shares are approximate.", "A shell's centre is the mean energy of the middle 80% of its filled states, over all its element's atoms, and its marks are the means around their 10% and 90% points. Its count includes its share of the bonds, so a formally empty shell has one too.", "Energies are from the valence-band top, and states are counted down to −17 eV. A shell may have gaps between its marks, so its centre is a mean and needn't be a level. Weight in a distant band can pull a mark far out, and the centre too.", "The shares of the highest filled and the lowest empty state are means over any states that are degenerate with them. Those within 0.3 eV can differ, since a flatter band nearby can outweigh that state.", "The rest of the states lies in shells that aren't named, such as most elements' outer s, or in no orbital, as between the atoms. Most metals' empty p shells aren't projected on, so their neighbours' counts and shares take in part of that weight.", "The empty d shell of Sr is projected on for the shares, and not for the counts.", "The d shell of Sr is wide enough to take in part of the neighbours' states, so its weight in the filled states can be too high.", "The remaining notes are on the crystal's structure and ground state.", "r²SCAN can choose the wrong magnetic order, or give one to a crystal that really has none."], "caution": "The crystal's structure or ground state is in some doubt; see the notes after the results.", "structure": {"cell": {"a": 3.86, "b": 17.208, "c": 12.13}, "sites": [["Sr", "4a", 0, 0.1195, 0], ["Sr", "4a", 0, 0.1333, 0.3757], ["Ga", "4a", 0, 0.4387, 0.2493], ["Ti", "4a", 0, 0.2136, 0.6626], ["S", "4a", 0, 0.0539, 0.6434], ["S", "4a", 0, 0.2921, 0.0325], ["S", "4a", 0, 0.3106, 0.3075], ["S", "4a", 0, 0.3495, 0.6829], ["S", "4a", 0, 0.5013, 0.4089]], "relaxed_in": "r²SCAN", "starting_structure": "a calculated one from the Alexandria database"}, "values": {"filled_shells": {"Ga 4s": {"electrons_per_atom": 1.0, "centre_eV": -9.13, "lower_mark_eV": -14.7, "upper_mark_eV": -6.0}, "Ga 4p": {"electrons_per_atom": 1.7, "centre_eV": null, "lower_mark_eV": null, "upper_mark_eV": -3.6}, "Ti 3d": {"electrons_per_atom": 2.6, "centre_eV": -2.48, "lower_mark_eV": -6.7, "upper_mark_eV": 0.0}, "S 3p": {"electrons_per_atom": 5.0, "centre_eV": -3.46, "lower_mark_eV": -5.4, "upper_mark_eV": -2.1}}, "shares_within_0.3_eV_of_the_valence_band_top_percent": {"Ti 3d": 87, "S 3p": 9, "Sr 4d": 2, "the rest": 2}, "shares_within_0.3_eV_of_the_conduction_band_bottom_percent": {"Ti 3d": 78, "S 3p": 11, "Sr 4d": 4, "Ga 4s": 3, "Ga 4p": 1, "the rest": 4}, "shares_of_the_highest_filled_state_percent": {"Ti 3d": 91, "S 3p": 7, "Sr 4d": 1, "the rest": 2}, "shares_of_the_lowest_empty_state_percent": {"Ti 3d": 81, "S 3p": 10, "Sr 4d": 5, "the rest": 3}}, "ground_state": {"method": "r²SCAN", "program": "our DFT code", "energy_above_hull_meV_per_atom": 42, "magnetic_order": "antiferromagnetic"}, "notes_on_the_results": {"notes": ["Part of Ga 4p lies far down, among the s bands, which pull its lower mark down to −13.8 eV, and can pull its centre too, which comes out at −7.73 eV, so neither is given as a value.", "The remaining notes are on the crystal's structure and ground state.", "Without a U, the gap in r²SCAN of a compound with moments on an open d shell can be several times too narrow."]}, "run_times": {"this_property": ["Our DFT code, r²SCAN single point with density of states, 2 runs (18 atoms, 192 k-points, 1,125-point k-mesh for the density of states, spin-polarised): 6.3 to 7.5 min each on 16 vCPUs (AMD EPYC).", "Of these, the runs added for the analysis of the shells (methods run: r²SCAN) used 1.7 vCPU-hours.", "Of these, the runs added for the analysis of the band edges (methods run: r²SCAN) used 2.0 vCPU-hours.", "A calculation may also rest on runs that weren't added for it."]}}